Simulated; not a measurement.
{"subject": "GaAlAs₂ with C on 3.12% of the As sites (6.8×10²⁰ cm⁻³)", "series": ["Dopants on 3.12% of the As sites of GaAlAs₂ (6.8×10²⁰ cm⁻³)", "C on As in GaAlAs₂"], "host": {"name": "GaAlAs₂", "space_group": "P-4m2", "conventional_vectors_ang": {"a": [0.0, -4.014, 0.0], "b": [4.014, 0.0, 0.0], "c": [0.0, 0.0, 5.669]}, "about": "Its lattice was relaxed beforehand in our DFT code, with r²SCAN. It's an ordered model of an alloy whose real crystals are usually disordered.", "conduction_edge_at": "R", "valence_edge_at": "Γ"}, "cell": {"about": "One neutral dopant in a periodic cell with the undoped lattice, so the dopants form an ordered array, all of them substitutional, with no pairs, clusters or compensating defects. It doesn't show whether so much can be dissolved, or how much of it would be active in a real sample. In particular, one neutral dopant can't form a negative DX centre by taking another's electron.", "formula": "Ga16Al16As31C", "nearest_dopants_apart_ang": 11.4, "vectors_ang": [[8.028, 8.028, 0.0], [-8.028, 8.028, 0.0], [0.0, 8.028, 11.338]]}, "structure": {"method": "r²SCAN in VASP 6.6.1 (our patched build), on a k-mesh of 3×3×3, through Γ, with our own optimiser. PBEsol first relaxed 6 starts with no symmetry in a cell of 64 atoms: the dopant on its site, with its neighbours moved out or in, with a bond broken in either of two ways, and shaken. r²SCAN then relaxed the lowest few there, each with the symmetry that it nearly had, and the best once more with no symmetry and a bond stretched. A form with less symmetry is taken only if it's lower by about 0.03 eV. In r²SCAN, a dopant whose valence differs from the replaced atom's began with a moment, and unless one is given lost it, or was lower without it. A hybrid's own relaxation, which wasn't run, might trap a carrier that this leaves free.", "site": "As site, beside 2 Al and 2 Ga", "point_group": "mm2", "keeps_the_site's_symmetry": true, "dopant's_move_ang": 0.03, "bonds_ang": ["Al 2.019", "Al 2.019", "Ga 2.059", "Ga 2.059"], "the_replaced_atom's_bonds_ang": ["Al 2.454", "Al 2.454", "Ga 2.460", "Ga 2.460"], "atoms_near_the_dopant_ang": ["C 0.000 0.000 0.000", "Al 1.664 0.000 1.143", "Al -1.664 0.000 1.143", "Ga 0.000 -1.668 -1.207", "Ga 0.000 1.668 -1.207", "As 1.968 -1.949 2.723", "As -1.968 1.949 2.723", "As 1.968 1.949 2.723", "As -1.968 -1.949 2.723", "As 3.916 0.000 -0.007", "As -3.916 0.000 -0.007", "As 0.000 3.925 -0.046", "As 0.000 -3.925 -0.046", "As -1.947 -1.969 -2.806", "As 1.947 -1.969 -2.806", "As -1.947 1.970 -2.806", "As 1.947 1.970 -2.806"]}, "lattice_strain": {"method": "r²SCAN in VASP 6.6.1 (our patched build): the doped cell's stress, less the undoped cell's and corrected for the plane waves' cutoff and the forces left on its atoms, over the host's stiffness. This is the strain that would free the cell, to first order, averaged over the dopant's orientations. It includes the free carriers' own effect. The bands below are at the undoped lattice, and the gap's further change is the undoped host's under this strain, in r²SCAN.", "known_error": "Against measured lattices, for 17 dopants in Si, Ge, diamond, GaAs, GaSb and two oxides, the median error in the strain over the dopants' density was 0.25 Å³, or 9%, with every sign right, which passed our check. In those oxides, Nb's in SrTiO₃ was 1% too large, and Sn's in In₂O₃ 37% too small. It has no layered host.", "mean_linear_strain_percent": -0.629, "by_axis_percent": {"across c": -0.638, "along c": -0.61}, "linear_strain_over_the_dopants'_density_ang3": -9.19, "gap's_further_change_eV": 0.061}, "bands": {"method": "Each method is a self-consistent run in VASP 6.6.1 (our patched build) on the structure above, with a Gaussian smearing of 0.08 eV and no spin–orbit coupling. Our own script unfolds its orbitals by projecting them on the host's Bloch states. A doped cell's band edge is where most of the weight of the host's edge state has gone, so the dopant's own states may lie in the gap beyond it. Where the dopant splits degenerate states, an edge or valley is the mean of those that fold onto one k-point of the cell. Changes are from the same cell with no dopant, and an edge's own shift is against the mean potential at the cores of the host's atoms beyond the dopant's neighbours. A share on an atom is that of the weight within all the atoms' spheres. Carriers count as free where over half of their orbital (or 35%, if that gives a whole number of them) lies on the host's few states nearest the edge, or nearly all on its nearest dozen, and the edge itself holds some. Two filled orbitals that share one such state evenly count as one. The plane waves reach 430 eV, with the PAW files Al_GW, As_GW, C_GW and Ga_d_GW. The undoped host's Fermi surface for that many carriers comes from fine k-meshes of its primitive cell, in the same method, at 0 K, and gives the rigid bands' values. The unfolded band's shift and slope at 4 pairs of k-points then give the values with the dopant, and those with the same carriers in a uniform background in its place. Those points lie away from the array's Bragg planes, on HSE06's surface for the nearest of 0.5, 1, 2 or 3 carriers in the cell. An ordered array also slows an orbital just by mixing in the host's states that it folds nearby, as a random alloy wouldn't. So the slope is divided by that which the same mixture of up to 14 of the nearest would have in the rigid bands. The Fermi level and the edges keep the array's repulsion between those states, except among nearly level ones, whose mean is taken. The optical mass is ne²/ε₀ωp², with ωp unscreened, so a measured plasma edge lies lower by about √ε∞. It has no enhancement by phonons. None of these functionals has the carriers' dynamical screening, which narrows a real doped crystal's gap, and only the hybrid has part of their exchange. The absorption edge is the lowest vertical transition that the carriers don't block, whether or not it's allowed, with no excitons or band tails. The band that holds no carriers is taken to shift as its edge does. The array folds host states near the valence edge onto each other, and the dopant's self-consistent potential mixes them. The scattering potential is the root-mean-square matrix element between those that first become nearly level, about 0.21 eV from the edge and 0.55 Å⁻¹ apart, times the cell's volume. Where a second band is nearly level at the same wavevector, the mean includes the element with it too, which may be zero by symmetry. In the Born approximation the rate of scattering between them goes as its square. It isn't a mobility, and says nothing of scattering between other states. It's left out where the dopant mixes them strongly with further levels.", "known_error": "The masses missed our check against measured plasma energies: for 10 pairs of host and dopant, HSE06's median error was 32%, and the meta-GGAs' 19 to 34%. In HSE06, Mo in In₂O₃ got no mass, and counts as a miss. P in Ge was within 1%, Sn in In₂O₃ about 10% too light, C in GaAs 45% too heavy, and Nb in SrTiO₃ 65% too light. Two labs' masses for Al in ZnO themselves differ by a factor of 1.8. The rise of the absorption edge, or of the Fermi level over the valence edge, missed our check: for 10 donors in oxides and GaN, HSE06's was always above the measured one, by a median of 0.24 eV, or 82%, and the meta-GGAs' by 0.23 to 0.29 eV. It had the right order in 39 of the 41 pairs of one lab's samples that differ by over 0.05 eV. The gap's narrowing by carriers missed our check: for Si in β-Ga₂O₃ and Zn in GaAs, HSE06 gave only about 12% of that inferred from measurements, and the meta-GGAs about 5%. In our tests on F in ZnO and Al in Si, a cutoff of 620 eV with finer grids moved the meta-GGAs' change of gap, Fermi level and mass by at most 1%. For Al in 54 atoms of Si, a finer k-mesh moved HSE06's by 3%, 1% and under 1%. The array's shape matters. For 147 dopants in two shapes of cell, scaled to one concentration, r²SCAN's change of gap differed by a median of 0.012 eV (28% of it), and for one in ten by over 0.04 eV, or more than its own size. Between two shapes of cell, for 120 donors and acceptors in r²SCAN, the dopant's effect on the Fermi level differed by a median of 0.006 eV (2% of its depth), and for one in ten by over 0.04 eV (9%). Its effect on the mass differed by under 4% of the mass for nine in ten.", "HSE06, a screened hybrid": {"k_mesh": "2×2×2, shifted off Γ", "spin": "It was run without spin.", "outcome": "Each dopant gives 1 free hole to the host's valence band, or 6.8×10²⁰ cm⁻³.", "undoped_gap_eV": 1.825, "gap_change_eV": -0.057, "conduction_edge": {"shift_eV": 0.015, "weight_kept_percent": 98, "on_the_dopant_percent": 1.1, "split_between": [{"shift_eV": -0.138, "weight_percent": 24}, {"shift_eV": 0.064, "weight_percent": 74}]}, "valence_edge": {"shift_eV": 0.072, "weight_kept_percent": 98, "on_the_dopant_percent": 1.7}, "next_valleys": [{"band": "conduction", "at": "Γ", "from_the_edge_when_undoped_eV": 0.051, "change_eV": -0.069}, {"band": "conduction", "at": "0.94 of the way from Γ to M", "from_the_edge_when_undoped_eV": 0.254, "change_eV": 0.029}], "free_holes": {"with_the_dopant": {"fermi_level_below_the_valence_edge_eV": 0.187, "fermi_level_below_the_conduction_edge_eV": 1.955, "optical_mass_in_electron_masses": 0.475, "unscreened_plasma_energy_eV": 1.41}, "undoped_in_a_uniform_background": {"gap_change_eV": -0.014, "fermi_level_below_the_valence_edge_eV": 0.2, "absorption_edge's_rise_eV": 0.237, "optical_mass_in_electron_masses": 0.463, "unscreened_plasma_energy_eV": 1.43}, "undoped_with_rigid_bands": {"fermi_level_below_the_valence_edge_eV": 0.188, "absorption_edge's_rise_eV": 0.244, "optical_mass_in_electron_masses": 0.465, "optical_mass_by_axis": {"across c": 0.466, "along c": 0.463}, "unscreened_plasma_energy_eV": 1.42, "states_at_the_fermi_level_per_eV_cm3": 5.7e+21}}, "band_at_the_fermi_surface": {"slope_over_the_undoped_band's": 0.98, "at_each_pair_of_k_points": [0.98, 0.99, 0.99, 0.97], "with_only_the_seven_nearest_put_down_to_the_array": 0.97, "with_the_array's_own_slowing": 0.95, "weight_kept_percent": 96, "on_the_dopant_percent": 1.5, "mostly_in_its_shell": "p", "on_the_replaced_atom_when_undoped_percent": 2.4}, "scattering_potential_for_holes_eV_ang3": 61.0, "notes": ["It's given no absorption edge with the dopant, since the conduction band wasn't followed at that transition's k-point."]}, "r²SCAN, a meta-GGA": {"k_mesh": "5×5×5, through Γ", "spin": "It was run without spin.", "outcome": "Each dopant gives 1 free hole to the host's valence band, or 6.8×10²⁰ cm⁻³.", "undoped_gap_eV": 1.448, "gap_change_eV": -0.031, "conduction_edge": {"shift_eV": 0.012, "weight_kept_percent": 98, "on_the_dopant_percent": 1.2, "split_between": [{"shift_eV": -0.127, "weight_percent": 27}, {"shift_eV": 0.051, "weight_percent": 49}, {"shift_eV": 0.103, "weight_percent": 21}]}, "valence_edge": {"shift_eV": 0.043, "weight_kept_percent": 98, "on_the_dopant_percent": 1.9}, "next_valleys": [{"band": "conduction", "at": "Γ", "from_the_edge_when_undoped_eV": 0.074, "change_eV": -0.078}, {"band": "conduction", "at": "0.94 of the way from Γ to M", "from_the_edge_when_undoped_eV": 0.304, "change_eV": 0.029}], "free_holes": {"with_the_dopant": {"fermi_level_below_the_valence_edge_eV": 0.176, "fermi_level_below_the_conduction_edge_eV": 1.593, "optical_mass_in_electron_masses": 0.494, "unscreened_plasma_energy_eV": 1.38}, "undoped_in_a_uniform_background": {"gap_change_eV": 0.013, "fermi_level_below_the_valence_edge_eV": 0.185, "absorption_edge's_rise_eV": 0.259, "optical_mass_in_electron_masses": 0.481, "unscreened_plasma_energy_eV": 1.4}, "undoped_with_rigid_bands": {"fermi_level_below_the_valence_edge_eV": 0.186, "absorption_edge's_rise_eV": 0.25, "optical_mass_in_electron_masses": 0.479, "optical_mass_by_axis": {"across c": 0.479, "along c": 0.478}, "unscreened_plasma_energy_eV": 1.4, "states_at_the_fermi_level_per_eV_cm3": 5.9e+21}, "rigid_bands'_change_with_spin_orbit_coupling": {"fermi_level's_depth_eV": 0.087, "optical_mass_percent": 24}}, "band_at_the_fermi_surface": {"slope_over_the_undoped_band's": 0.97, "at_each_pair_of_k_points": [0.96, 0.97, 0.97, 0.97], "with_only_the_seven_nearest_put_down_to_the_array": 0.97, "with_the_array's_own_slowing": 0.95, "weight_kept_percent": 96, "on_the_dopant_percent": 1.6, "mostly_in_its_shell": "p", "on_the_replaced_atom_when_undoped_percent": 2.4}, "scattering_potential_for_holes_eV_ang3": 53.0, "notes": ["It's given no absorption edge with the dopant, since the conduction band wasn't followed at that transition's k-point."]}, "TASK, a meta-GGA made for band gaps": {"k_mesh": "5×5×5, through Γ", "spin": "It was run without spin.", "outcome": "Each dopant gives 1 free hole to the host's valence band, or 6.8×10²⁰ cm⁻³.", "undoped_gap_eV": 1.996, "gap_change_eV": -0.04, "conduction_edge": {"shift_eV": 0.012, "weight_kept_percent": 98, "on_the_dopant_percent": 1.5, "split_between": [{"shift_eV": -0.105, "weight_percent": 36}, {"shift_eV": 0.055, "weight_percent": 49}, {"shift_eV": 0.174, "weight_percent": 13}]}, "valence_edge": {"shift_eV": 0.052, "weight_kept_percent": 98, "on_the_dopant_percent": 1.8}, "next_valleys": [{"band": "conduction", "at": "Γ", "from_the_edge_when_undoped_eV": 0.16, "change_eV": -0.065}, {"band": "conduction", "at": "0.94 of the way from Γ to M", "from_the_edge_when_undoped_eV": 0.352, "change_eV": 0.029}], "free_holes": {"with_the_dopant": {"fermi_level_below_the_valence_edge_eV": 0.183, "fermi_level_below_the_conduction_edge_eV": 2.139, "optical_mass_in_electron_masses": 0.488, "unscreened_plasma_energy_eV": 1.39}, "undoped_in_a_uniform_background": {"gap_change_eV": 0.015, "fermi_level_below_the_valence_edge_eV": 0.192, "optical_mass_in_electron_masses": 0.475, "unscreened_plasma_energy_eV": 1.41}, "undoped_with_rigid_bands": {"fermi_level_below_the_valence_edge_eV": 0.192, "optical_mass_in_electron_masses": 0.473, "optical_mass_by_axis": {"across c": 0.475, "along c": 0.471}, "unscreened_plasma_energy_eV": 1.41, "states_at_the_fermi_level_per_eV_cm3": 5.7e+21}}, "band_at_the_fermi_surface": {"slope_over_the_undoped_band's": 0.97, "at_each_pair_of_k_points": [0.96, 0.97, 0.97, 0.97], "with_only_the_seven_nearest_put_down_to_the_array": 0.97, "with_the_array's_own_slowing": 0.95, "weight_kept_percent": 96, "on_the_dopant_percent": 1.6, "mostly_in_its_shell": "p", "on_the_replaced_atom_when_undoped_percent": 2.5}, "scattering_potential_for_holes_eV_ang3": 54.0}, "LAK, a meta-GGA made for gaps and bonding": {"k_mesh": "5×5×5, through Γ", "spin": "It was run without spin.", "outcome": "Each dopant gives 1 free hole to the host's valence band, or 6.8×10²⁰ cm⁻³.", "undoped_gap_eV": 1.811, "gap_change_eV": -0.041, "conduction_edge": {"shift_eV": 0.012, "weight_kept_percent": 98, "on_the_dopant_percent": 1.5, "split_between": [{"shift_eV": -0.106, "weight_percent": 34}, {"shift_eV": 0.054, "weight_percent": 49}, {"shift_eV": 0.147, "weight_percent": 15}]}, "valence_edge": {"shift_eV": 0.053, "weight_kept_percent": 98, "on_the_dopant_percent": 1.9}, "next_valleys": [{"band": "conduction", "at": "Γ", "from_the_edge_when_undoped_eV": 0.143, "change_eV": -0.059}, {"band": "conduction", "at": "0.94 of the way from Γ to M", "from_the_edge_when_undoped_eV": 0.248, "change_eV": 0.036}], "free_holes": {"with_the_dopant": {"fermi_level_below_the_valence_edge_eV": 0.176, "fermi_level_below_the_conduction_edge_eV": 1.946, "optical_mass_in_electron_masses": 0.508, "unscreened_plasma_energy_eV": 1.36}, "undoped_in_a_uniform_background": {"gap_change_eV": 0.009, "fermi_level_below_the_valence_edge_eV": 0.185, "absorption_edge's_rise_eV": 0.216, "optical_mass_in_electron_masses": 0.495, "unscreened_plasma_energy_eV": 1.38}, "undoped_with_rigid_bands": {"fermi_level_below_the_valence_edge_eV": 0.185, "absorption_edge's_rise_eV": 0.211, "optical_mass_in_electron_masses": 0.493, "optical_mass_by_axis": {"across c": 0.493, "along c": 0.493}, "unscreened_plasma_energy_eV": 1.38, "states_at_the_fermi_level_per_eV_cm3": 5.9e+21}}, "band_at_the_fermi_surface": {"slope_over_the_undoped_band's": 0.97, "at_each_pair_of_k_points": [0.96, 0.97, 0.97, 0.97], "with_only_the_seven_nearest_put_down_to_the_array": 0.97, "with_the_array's_own_slowing": 0.95, "weight_kept_percent": 96, "on_the_dopant_percent": 1.6, "mostly_in_its_shell": "p", "on_the_replaced_atom_when_undoped_percent": 2.4}, "scattering_potential_for_holes_eV_ang3": 54.0, "notes": ["It's given no absorption edge with the dopant, since the conduction band wasn't followed at that transition's k-point."]}, "agreement": "The methods agree on the number of free carriers. At the undoped lattice the gap narrows in HSE06, r²SCAN, TASK and LAK. Against the rigid bands', the optical mass changes by no more than 8% in HSE06, r²SCAN, TASK and LAK."}, "run_times": ["PBEsol relaxation of a doped cell in VASP, 6 runs (64 atoms): 235 to 701 s each on 8 vCPUs (AMD EPYC).", "r²SCAN relaxation of a doped cell in VASP, 2 runs (64 atoms): 1,548 to 4,147 s each on 32 vCPUs (AMD EPYC, Intel Xeon).", "r²SCAN bands of the doped cell in VASP (64 atoms): 1,380 s on 32 vCPUs (Intel Xeon).", "r²SCAN stress of the doped cell in VASP (64 atoms): 2,919 s on 32 vCPUs (AMD EPYC).", "r²SCAN stress of the undoped cell in VASP (64 atoms): 1,414 s on 32 vCPUs (AMD EPYC).", "r²SCAN bands of the undoped cell in VASP (64 atoms): 2,496 s on 32 vCPUs (Intel Xeon).", "r²SCAN bands of the undoped cell with carriers in a uniform background in VASP (64 atoms): 1,301 s on 32 vCPUs (AMD EPYC).", "TASK bands of the doped cell in VASP (64 atoms): 1,711 s on 32 vCPUs (AMD EPYC).", "TASK bands of the undoped cell in VASP (64 atoms): 1,316 s on 32 vCPUs (AMD EPYC).", "TASK bands of the undoped cell with carriers in a uniform background in VASP (64 atoms): 1,671 s on 32 vCPUs (AMD EPYC).", "LAK bands of the doped cell in VASP (64 atoms): 2,667 s on 32 vCPUs (Intel Xeon).", "LAK bands of the undoped cell in VASP (64 atoms): 1,797 s on 32 vCPUs (AMD EPYC).", "LAK bands of the undoped cell with carriers in a uniform background in VASP (64 atoms): 1,262 s on 32 vCPUs (Intel Xeon).", "HSE06 bands of the doped cell in VASP (64 atoms): 6,341 s on 32 vCPUs (Intel Xeon).", "HSE06 bands of the undoped cell in VASP (64 atoms): 8,037 s on 32 vCPUs (Intel Xeon).", "HSE06 bands of the undoped cell with carriers in a uniform background in VASP (64 atoms): 7,424 s on 32 vCPUs (Intel Xeon)."]}